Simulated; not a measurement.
{"formula": "Sr2Pt6SiAs", "space_group": "R-3m", "property": "electric field gradients and quadrupole couplings", "method": {"name": "r²SCAN", "program": "dft", "known_error": "In our tests on 74 crystals, 83 quadrupole couplings of various elements lay typically 10% from the measured ones, and within 25% four times in five, though small ones can be far off."}, "notes": ["The gradients are for atoms at rest. Vzz is the tensor's principal value of largest size. A coupling is the size of eQVzz/h, for the isotope's tabulated quadrupole moment Q (Stone, IAEA, INDC(NDS)-0833, 2021).", "Spin–orbit coupling is left out, which can move the gradients at and beside Pt. In our tests it moved some heavy elements' by next to nothing, and Bi's in Bi₂Se₃ by over half."], "caution": "Some of these results are doubtful; see the notes after them.", "values": {"sites": {"Sr": {"Vzz_1e21_V_per_m2": -4.13, "asymmetry": 0.0, "isotope": "87Sr", "quadrupole_coupling_size_MHz": 30.5, "highest_NQR_line_MHz": 5.08}, "Pt": {"Vzz_1e21_V_per_m2": null}, "Si": {"Vzz_1e21_V_per_m2": -4.49, "asymmetry": 0.0}, "As": {"Vzz_1e21_V_per_m2": 0.95, "asymmetry": 0.0, "Vzz_axis": "along c", "isotope": "75As", "quadrupole_coupling_size_MHz": 7.13, "highest_NQR_line_MHz": 3.56}}}, "structure": {"cell": {"a": 6.684, "c": 15.896}, "sites": [["Sr", "6c", 0, 0, 0.2881], ["Pt", "18h", 0.1354, 0.8646, 0.1141], ["Si", "3a", 0, 0, 0], ["As", "3b", 0, 0, 0.5]], "relaxed_in": "r²SCAN", "starting_structure": "a calculated one from the Alexandria database"}, "ground_state": {"method": "r²SCAN", "program": "dft", "energy_above_hull_meV_per_atom": 84, "magnetic_order": "none"}, "notes_on_the_results": {"notes": ["In 10²¹ V/m², Vzz comes out as +19.2 (asymmetry 0.79) at Pt. That isn't given as a value, since it's what is left of large parts that cancel, on which our codes have disagreed.", "By Löwdin's projections, As's p orbital along the axis of Vzz holds 1.29 electrons, and the two across it 1.22 each on average. These counts move charge from anions to cations, so they compare only between sites with like neighbours, and to about 0.03 electron. In our tests an imbalance of under 0.2 electron followed the gradient poorly.", "At Sr and Si, a coarser mesh of k-points may change the gradient by up to a quarter, or by 0.04 × 10²¹ V/m² where it is small."]}, "run_times": {"this_property": ["r²SCAN single point with electric field gradients, 2 runs (10 atoms): 12 s (1,024 k-points) and 17 s (13×13×13 k-mesh) on 16 vCPUs (AMD EPYC).", "r²SCAN single point (10 atoms, 448 k-points): 25 s on 4 vCPUs (AMD EPYC).", "Together these used 9.4 vCPU-minutes."]}}